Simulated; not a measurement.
{"formula": "Sc2ZnGa5", "space_group": "Pbam", "property": "optical response and colour of a metal", "method": {"name": "r²SCAN", "program": "dft", "known_error": "In our tests on 21 metals, its reflectance near 633 nm missed the measured one by 4 percentage points in the median, but by 19 to 28 in copper, TiN and AuAl₂, and in an earlier test by 38 in VN."}, "notes": ["The spectrum is that of independent particles, without local fields or spin–orbit coupling. The free electrons' damping isn't calculated, but taken as 0.1 eV. The transitions between bands are smeared by 0.1 eV, and their lifetimes, which would smooth peaks and dips, are left out.", "A reflectance is a flat surface's at normal incidence, and the colour is that of its mirror reflection in daylight. They and ε are means over polarisations. The film is free-standing and has that mean ε, and the sunlight is AM1.5G. The sphere is far smaller than the wavelength, and a value for a range is a mean over photon energy.", "The lowest plasmon is taken as the first energy at which ε₁ rises through zero with an ε₂ under 2, or under 5 if that zero is sharp. The strongest peak of energy loss can lie far higher. Over 8 eV ε₁ often grazes zero, so the plasmon can be many eV wide, and another zero could have counted. Its energy hasn't been tested against measurement."], "structure": {"cell": {"a": 5.724, "b": 11.439, "c": 4.057}, "sites": [["Sc", "4g", 0.2414, 0.3721, 0], ["Zn", "2b", 0, 0, 0.5], ["Ga", "2d", 0, 0.5, 0.5], ["Ga", "4g", 0.24, 0.1212, 0], ["Ga", "4h", 0.0035, 0.7539, 0.5]], "relaxed_in": "r²SCAN", "starting_structure": "a calculated one from the Alexandria database"}, "values": {"unscreened_plasma_energy_of_free_electrons_eV": 5.67, "least_unscreened_plasma_energy_over_polarisations_eV": 5.44, "polarisation_of_plasmon_and_onset": "none, as they are those of the mean ε", "lowest_plasmon_eV": 14.56, "interband_onset_eV": null, "reflectance_percent": {"450 nm": 70, "550 nm": 70, "633 nm": 68, "650 nm": 67}, "permittivity_at_633_nm": {"ε1": -4.4, "ε2": 46}, "interband_ε2": {"0.5 eV": 27, "0.75 eV": 15, "1 eV": 15, "1.25 eV": 22, "1.5 eV": 40, "2 eV": 44, "3 eV": 15, "5 eV": 11}, "plasmonic_quality_−ε1/ε2_at_633_nm": 0.1, "colour_CIELAB": {"L*": 87, "a*": -2, "b*": 0, "C*": 2}, "sunlight_absorbed_by_an_opaque_piece_percent": 34, "daylight_through_a_10_nm_film_percent": 9, "width_of_hyperbolic_range_eV": 0.0, "absorption_of_a_small_sphere_in_water_um2_per_um3": {"400 to 700 nm": 9.0, "700 to 1350 nm": 3.6}, "mean_interband_ε2_from_800_to_2500_nm": 22}, "ground_state": {"method": "r²SCAN", "program": "dft", "energy_above_hull_meV_per_atom": 0, "magnetic_order": "none"}, "notes_on_the_results": {"notes": ["The free electrons' plasma energy is 5.67 eV (5.7 along a, 5.4 along b and 5.8 along c). The mean ε₁ first rises through zero at 1.01 eV, but with an ε₂ of 18 that is too damped to count as a plasmon. The lowest zero that is sharp, or has little loss, is the plasmon at 14.56 eV.", "Up to 8 eV, the mean ε₂ of the transitions between bands has local peaks of 51 at 1.8 eV and 12 at 4.7 eV. It is already over 1 at 0.3 eV, the lowest energy that is looked at, so no onset is given. A clear window, in which it stays under 1 just above the plasmon, is looked for only where the plasmon lies under 5 eV.", "Between 0.5 and 5 eV, a small sphere of it in water absorbs with its most prominent peak at 0.99 eV, where its cross-section for each volume is 5.8 μm² per μm³ and ε is −0.90 + 17i for the polarisation that absorbs most. By 5 eV that cross-section has risen further, to 47. The sphere's plasmon needs ε₁ near −3.5 and a small ε₂.", "From 1.84 eV to 1.89 eV, ε₁ is negative for one polarisation and positive for another. But to count as hyperbolic it has to be larger in size than ε₂ in both, and no such range is 0.05 eV wide. Within that stretch it comes nearest at 1.86 eV, where ε is −1.4 + 48i along a, −1.2 + 48i along b and 1.8 + 52i along c."]}, "run_times": {"this_property": ["r²SCAN single point with independent-particle optics (16 atoms, 216 k-points, 201 bands, k·p interpolation between the k-points): 3.7 min on 4 vCPUs (AMD EPYC)."]}}